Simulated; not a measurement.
{"formula": "PdAuIn2", "space_group": "P-3m1", "property": "relaxed structure and formation energy", "method": {"name": "r²SCAN", "program": "dft", "known_error": "On alloys and other crystals with few anions or none in our tests, it missed measured formation enthalpies by 0.05 eV per atom and volumes by 1.5% on average. Its competing phases and elements may have used one too. Put on one zero, their energies agreed within 0.13 meV per atom in nine of ten, but about one magnetic run in fifty ended in another state."}, "notes": ["A learned potential took the relaxation's first steps, and DFT finished it. No distortion of lower symmetry was looked for, except any that an order of spins or orbitals brings, so the crystal may be unstable against one.", "The values with spin–orbit coupling rest on a further run, with no atom moved. All the others leave it out.", "The hull is built from a list of measured and predicted phases of these elements, in the same method. Most of those were relaxed by a learned potential and then loosely by DFT, which in a few left the potential's cell as it was.", "In our tests the cohesive energies of 22 transition metals missed by 0.4 eV per atom on average, and a compound carries its elements' errors in proportion.", "The states at the Fermi level are averaged over about 0.1 eV.", "The formation energy is relative to fcc Pd (ferromagnetic in r²SCAN, unlike the real metal; the moments lower that metal by about 10 meV per Pd atom), fcc Au and tetragonal In.", "Our list of phases has no other structure of this formula, so none was compared."], "values": {"formation_energy_eV_per_atom": -0.414, "energy_above_hull_meV_per_atom": 14, "cohesive_energy_eV_per_atom": 3.49, "band_gap_eV": 0.0, "states_at_fermi_level_per_eV_per_atom": 0.39, "unenhanced_sommerfeld_coefficient_mJ_per_K2_per_mol_of_atoms": 0.93, "density_g_per_cm3": 10.4, "volume_Å3_per_atom": 21.28, "magnetic_order": "none", "formation_energy_with_spin_orbit_eV_per_atom": -0.42, "band_gap_with_spin_orbit_eV": 0.0, "states_at_fermi_level_with_spin_orbit_per_eV_per_atom": 0.4, "dimensions_of_bonding": 3, "is_polar": false, "nearest_neighbours_Å": {"Pd–Au": 2.74, "Pd–In": 2.76}, "neighbours": {"Pd": "2 Au at 2.74 Å and 6 In at 2.76 Å", "Au": "2 Pd at 2.74 Å and 6 In at 2.85 Å", "In": "3 Pd at 2.76 Å and 3 Au at 2.85 Å"}, "shortest_distances_of_other_pairs_Å": {"In–In": 3.54}, "lowest_mixture_of_other_formulas": [{"formula": "AuIn", "space_group": "Cmcm", "share_of_atoms": 0.417, "formation_energy_eV_per_atom": -0.28, "structure_is_from": "our own calculations"}, {"formula": "Pd2In3", "space_group": "P-3m1", "share_of_atoms": 0.417, "formation_energy_eV_per_atom": -0.556, "structure_is_from": "the Materials Project"}, {"formula": "Pd2AuIn", "space_group": "P4/mmm", "share_of_atoms": 0.167, "formation_energy_eV_per_atom": -0.478, "structure_is_from": "OQMD"}], "energy_above_that_mixture_meV_per_atom": 14}, "structure": {"cell": {"a": 4.233, "c": 5.484}, "sites": [["Pd", "1a", 0, 0, 0], ["Au", "1b", 0, 0, 0.5], ["In", "2d", "1/3", "2/3", 0.2332]], "relaxed_in": "r²SCAN", "before_relaxation": {"source": "a calculated one, made by putting other elements into a structure from the Materials Project or the Crystallography Open Database and relaxing it with the learned potential PET-OMat", "space_group": "P-3m1", "cell": {"a": 4.299, "c": 5.545}, "sites": [["Pd", "1a", 0, 0, 0], ["Au", "1b", 0, 0, 0.5], ["In", "2d", "1/3", "2/3", 0.23]]}}, "notes_on_the_results": {"notes": ["No lower state came from starting with parallel or opposed spins."]}, "run_times": {"relaxation_and_ground_state": ["The learned potential PET-MAD, first guess at the structure, which DFT may not use (4 atoms): 12 s on 4 vCPUs (AMD EPYC).", "r²SCAN single point, 8 runs: from 6 s (4 atoms, 525 k-points, light settings) to 13 s (8 atoms, 243 k-points, spin-polarised, light settings) on 4 vCPUs (AMD EPYC), summing to 70 s.", "r²SCAN single point, 2 runs (8 atoms, 288 k-points, spin-polarised, light settings): 11 to 14 s each on 16 vCPUs (AMD EPYC).", "r²SCAN relaxation (4 atoms, 525 k-points, 7 steps): 15 s on 4 vCPUs (AMD EPYC).", "r²SCAN relaxation (4 atoms, 2,916 k-points, 5 steps): 14 s on 16 vCPUs (AMD EPYC).", "r²SCAN single point with band energies (4 atoms, 486 k-points, bands at 304 k-points): 15 s on 4 vCPUs (AMD EPYC).", "r²SCAN single point with density of states (4 atoms, 2,112 k-points): 24 s on 4 vCPUs (AMD EPYC).", "r²SCAN+SOC single point with density of states (4 atoms, 2,112 k-points): 18 s on 16 vCPUs (AMD EPYC).", "Together these used 24 vCPU-minutes."]}}